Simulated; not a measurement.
{"formula": "Y3AgIn2", "space_group": "P-3m1", "property": "plasma frequency and Fermi velocity", "method": {"name": "r²SCAN", "program": "The DFT code and BoltzTraP2 26.3.1", "known_error": "In our tests on 28 metals, its plasma frequencies missed the measured ones by 13% in the median and were mostly too high, most of all in the magnets Fe and FeSn, at 1.7 and 2.6 times the measured."}, "notes": ["BoltzTraP2 interpolated the bands from 3923 irreducible k-points. The sums over the Fermi surface are at 300 K, without spin–orbit coupling. The plasma frequency is Drude's, unscreened. All electrons are taken to have one mean free path λ, which isn't calculated. Correlations that make electrons heavier are left out."], "values": {"plasma_frequency_eV": 2.27, "rms_fermi_velocity_1e5_m_per_s": 2.88, "resistivity_times_mean_free_path_1e-16_ohm_m2": 30.6, "lowest_plasma_frequency_eV": 2.09, "highest_plasma_frequency_eV": 2.35, "resistivity_times_mean_free_path_along_best_axis_1e-16_ohm_m2": 28.5, "resistivity_times_mean_free_path_along_worst_axis_1e-16_ohm_m2": 35.8}, "structure": {"cell": {"a": 5.263, "c": 12.913}, "sites": [["Y", "2c", 0, 0, 0.2462], ["Y", "2d", "1/3", "2/3", 0.0823], ["Y", "2d", "1/3", "2/3", 0.5867], ["Ag", "2d", "1/3", "2/3", 0.8287], ["In", "1a", 0, 0, 0], ["In", "1b", 0, 0, 0.5], ["In", "2d", "1/3", "2/3", 0.3279]], "relaxed_in": "r²SCAN", "starting_structure": "a calculated one from the Alexandria database"}, "ground_state": {"method": "r²SCAN", "program": "dft", "energy_above_hull_meV_per_atom": 13, "magnetic_order": "none"}, "notes_on_the_results": {"notes": ["The plasma frequency is 2.35 eV in the ab plane and 2.09 along c, with a root mean square of 2.27. On their own k-mesh, these sums have 0.61 states per eV and atom at the Fermi level.", "The resistivity times λ is 28.5 × 10⁻¹⁶ Ω m² in the ab plane and 35.8 along c, with a harmonic mean of 30.6."]}, "run_times": {"this_property": ["r²SCAN single point with band energies (12 atoms, 144 k-points, bands at 31 k-points): 20 s on 4 vCPUs (Intel Xeon).", "r²SCAN single point with band energies, 12 runs (12 atoms, 144 k-points): from 10 s (bands at 202 k-points) to 3.2 min (bands at 1,308 k-points) on 16 vCPUs, summing to 11 min.", "BoltzTraP2, band interpolation and Boltzmann transport, 5 runs (12 atoms, 8 bands): from 3 s (31 irreducible k-points) to 12 s (1,429 irreducible k-points) on 4 vCPUs (Intel Xeon), summing to 27 s.", "BoltzTraP2, band interpolation and Boltzmann transport (12 atoms, 8 bands, 3,923 irreducible k-points): 56 s on 32 vCPUs (AMD EPYC).", "Together these used 3.6 vCPU-hours."]}}